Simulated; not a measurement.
{"formula": "Y4MgRh3O12", "space_group": "P-1", "property": "barrier to an atom's migration", "of": {"atom": "Mg", "mechanism": "vacancy", "path": "the easiest"}, "method": {"name": "r²SCAN in a supercell, on paths from nudged elastic bands in the learned potential PET-OMat", "program": "The DFT code, with UPET 0.3.1 and ASE 3.30 for the paths", "known_error": ""}, "notes": ["The barrier is the least energy, above the lowest form of one isolated vacancy, at which the hops that were found join into an endless path. The energy to make the vacancy, its binding to other defects, and zero-point motion are left out.", "The supercell has 80 atoms and repeats every 10.5 Å, with the crystal's lattice held. The vacancy is neutral, since the crystal comes out as a metal. If the real one has a gap, its vacancy may be charged, and have another barrier.", "The potential's own figures and the size corrections come from structures that the learned potential PET-OMat relaxed and DFT didn't. The potential was trained on PBE.", "Each energy has its own size correction, for the strain between the defect and its periodic copies, which the potential finds in a cell of 320 atoms.", "Fixed settings of the search for hops, unless a run says otherwise: BFGS relaxes the defect's forms to 0.015 eV/Å or for 150 steps, whichever comes first. Each hop is first relaxed halfway along, in up to 5 of the roomiest ways past the atoms in between. Only hops that may bear on a barrier, and a few more, get a band, by one of those ways. Another way gets one only if its middle lies below that band's top, so a lower way can be missed. A band starts with 5 to 9 images between its ends, and has springs of 1 eV/Å² and the improved tangent. FIRE moves it to 0.3 eV/Å or for 25 steps, and then, with its top image climbing and looser limits for the others, to 0.04 eV/Å or for 80 steps. A band that passes a resting place is split there. A top image that hasn't settled is then moved on its own, by BFGS. A hop is given up if its ends relax to other places, if over 0.12 eV/Å is left on its top image, or if an atom jumps over 2.2 Å between images. In a larger cell BFGS relaxes each form and saddle to 0.01 eV/Å or for 110 steps, with a saddle kept from moving along its unstable mode, or along its band if none is found. It counts as lost there if its fastest atom's distance to one of its 4 nearest neighbours changes by over 0.3 Å. Any band still running 120 minutes into the search is stopped, and so is any relaxation at 180 minutes.", "Fixed settings of the denser bands in PET-OMat: up to 12 hops that still have no saddle, and may decide the easiest path or the barrier that was asked for, get such bands from two starts, and keep the lower. Those have 7 to 35 images between their ends, whatever number the run has set, and springs of 5 eV/Å². FIRE moves them whole for up to 250 steps, and only then do their top images climb, by BFGS. They are given up 220 minutes into the search, and in this potential the search's other two limits on time are 180 minutes longer than usual.", "Fixed settings of DFT's correction of a hop: it takes up to 10 quasi-Newton steps, which start from the potential's force constants and move no atom over 0.2 Å. They end once the next is predicted to change the energy by under 0.02 eV, or 0.06 after the last that is allowed, and that change is added. A saddle whose first forces reach 0.15 eV/Å (rms) is also tested by a step off it, if any step is left.", "The remaining notes are on the crystal's structure and ground state.", "Without a U, r²SCAN can turn an insulating oxide or halide with moments into a metal.", "r²SCAN can give a metal moments that are too large, or that the real one lacks, and can choose the wrong order."], "caution": "Some of these results are doubtful; see the notes after them.", "values": {"barrier_by_its_own_sites_alone_eV": 6.85, "path_crosses_the_crystal": "along b", "hops_calculated_in_DFT": [{"between": "two Mg sites", "length_Å": 5.69, "direction": "along b", "saddle_above_the_lowest_form_eV": 6.85}, {"between": "two Mg sites", "length_Å": 7.79, "direction": "along [1 −1 0]", "saddle_above_the_lowest_form_eV": 6.93}], "neighbours_of_the_moving_atom": {"at_the_limiting_saddle": "3 O at 1.84 to 2.12 Å, 3 more O at 2.19 to 2.53 Å and 2 Y at 2.59 Å", "nearest_other_atom_there": "Rh at 2.65 Å", "nearest_O_there_had_they_not_moved": "1.47 to 2.42 Å", "nearest_O_when_it_is_on_its_lattice_site": "6 at 2.04 Å"}, "size_correction_in_the_barrier_eV": 0.14, "by_the_learned_potential_alone": {"barrier_by_its_own_sites_alone_eV": 6.55, "energies_along_the_limiting_hop_without_size_correction_eV": [0.0, 0.35, 1.57, 3.18, 4.57, 5.64, 6.31, 6.41, 5.69, 4.64, 3.28, 1.73, 0.4, 0.0, 0.47, 1.79, 2.55, 2.96, 3.29, 2.99, 2.27, 1.93, 1.96, 2.09, 1.87, 1.89, 2.09, 1.95, 1.98, 2.47, 3.16, 3.29, 2.85, 2.44, 1.47, 0.28, 0.0], "limiting_hop_bows_by_Å": 2.0}}, "structure": {"cell": {"a": 5.251, "b": 5.691, "c": 7.605, "alpha": 89.88, "beta": 90.47, "gamma": 90.66}, "sites": [["Y", "2i", 0.0276, 0.4202, 0.7599], ["Y", "2i", 0.4787, 0.9255, 0.7589], ["Mg", "1a", 0, 0, 0], ["Rh", "1b", 0, 0, 0.5], ["Rh", "1e", 0.5, 0.5, 0], ["Rh", "1h", 0.5, 0.5, 0.5], ["O", "2i", 0.1202, 0.9537, 0.2523], ["O", "2i", 0.1854, 0.6914, 0.9473], ["O", "2i", 0.1871, 0.6953, 0.5679], ["O", "2i", 0.3156, 0.1942, 0.5639], ["O", "2i", 0.3182, 0.1922, 0.9441], ["O", "2i", 0.3741, 0.4518, 0.2494]], "relaxed_in": "r²SCAN", "starting_structure": "a guess, made by putting other elements into another crystal's structure, and relaxing or resizing it with learned potentials"}, "ground_state": {"method": "r²SCAN", "program": "dft", "energy_above_hull_meV_per_atom": 10, "magnetic_order": "ferromagnetic", "kind_of_order_is_decided_in_this_method": false}, "notes_on_the_results": {"notes": ["Only hops between Mg's own sites were tried, and the limiting one is 5.69 Å long, while Rh has like sites 3.80 Å from them. A path by way of those is probably lower, so this needn't be Mg's real barrier. In three zinc-blende alloys, an ion's barrier by such long hops was 1.7 to 2.3 times that by short ones, at a composition where it had most of the sites.", "As the potential relaxes it, the path of the 6.85 eV hop bows 2.0 Å, so there may be other ways between its ends, which weren't followed.", "In the potential, and before any correction for the cell's size, the limiting hop has a resting place on the way, 6.41 eV below the saddle.", "The supercell's net moment is 6.0 μB with the vacancy at rest, and 6.0 at the saddle. Each was started from one pattern of spins, and other states of the spins or orbitals, which weren't searched, could shift the barrier.", "On the potential's vacancy and saddle, r²SCAN found forces of 0.12 eV/Å (rms). Relaxing them in r²SCAN moved atoms by up to 0.03 Å. That took 1 step for the vacancy and 1 step for the saddle.", "By the potential alone, on structures that it relaxed and with its size corrections, joining hops into one network in the ab plane takes 0.33 eV more than its own easiest path. The search tries no hop longer than 8.0 Å, and that network's highest hop is nearly that long, so it may have missed a lower path. As the potential relaxes it, the path of that network's highest hop bows 3.7 Å, so there may be other ways between its ends, which weren't followed.", "No barrier is given for all three directions, since the search in the learned potential found no path in all three directions among the hops of up to 8.0 Å that it screened. It dropped 3 of those, for lying over about 5 eV halfway or for sliding to another resting place. Longer hops weren't tried.", "The potential's own barrier is rough, as any over 3 eV is, since a potential learns few cells that are so squeezed. To the potential this lattice is squeezed, with a mean pressure of 4.0 GPa, which can shift its own values. PET-OMat takes no spins as input, and learned mostly from parallel ones.", "In the supercell the potential has 6.41 eV for the saddle that limits its own easiest path, and on the same structures, with no atom moved, a second potential, MACE-MPA-0, has 6.29 eV.", "The search follows a limited number of forms and hops, and can miss a lower path. Of 5 candidate hops, 2 were followed to a saddle.", "The remaining notes are on the crystal's structure and ground state.", "The magnetic order is undecided, since the lowest states are too close to rank with confidence.", "The ground state's Fermi level lies about 0.2 eV below a gap of about 0.9 eV, with 1 hole between them for every 20 atoms."]}, "run_times": {"this_property": ["The learned potential PET-OMat, relaxations and nudged elastic bands for a vacancy's hops, then single points of the smaller cell in MACE-MPA-0 (79 atoms, at least 2 paths, minima and saddles relaxed again with 319 atoms): 86 min on 16 vCPUs (AMD EPYC).", "The learned potential PET-OMat, finite-difference Hessian to precondition DFT's steps, 3 runs (79 atoms): 51 to 83 s each on 4 vCPUs, summing to 3.1 min.", "r²SCAN single point, 9 runs (79 atoms, 4×4×4 k-mesh, spin-polarised): 2.7 to 13 min each on 16 vCPUs, summing to 60 min.", "Together these used 39 vCPU-hours."]}}